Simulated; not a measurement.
{"formula": "Cs2Li2USe4", "space_group": "C2/m", "property": "band gap", "method": {"name": "HSE06, without phonons or spin–orbit coupling", "program": "dft", "known_error": "We have no test on such magnets, and in our tests on four magnetic dioxides of actinides HSE06 missed the measured gap by 0.3 eV on average."}, "notes": ["Whether the gap is direct is judged in the zone of the magnetic cell, which is 4 times as large as the crystal's primitive cell and folds its bands.", "Spin–orbit coupling, which is left out, splits a partly filled f shell, and may change this gap markedly.", "The remaining notes are on the crystal's structure and ground state.", "A partly filled 5f shell has several states in r²SCAN, and a calculation can end in one that is up to 0.1 eV per atom above the lowest, with another gap and another ranking of the magnetic orders.", "The ground state's moments on uranium are the spins alone, without the orbital moments that spin–orbit coupling brings. The real moments on uranium, and their order, may be quite different, or they may vanish.", "r²SCAN puts the filled 5f levels of uranium too high and the empty ones too low, so the real gap may be much wider than r²SCAN's.", "r²SCAN+rVV10 can choose the wrong magnetic order, or give one to a crystal that really has none."], "caution": "The crystal's structure or ground state is in some doubt; see the notes after the results.", "values": {"band_gap_eV": 2.71, "gap_type": "indirect", "least_direct_gap_eV": 2.75, "band_gap_with_spin_orbit_eV": null}, "structure": {"cell": {"a": 15.609, "b": 4.325, "c": 8.19, "beta": 108.76}, "sites": [["Cs", "4i", 0.1387, 0, 0.5627], ["Li", "4i", 0.3198, 0, 0.015], ["U", "2a", 0, 0, 0], ["Se", "4i", 0.1901, 0, 0.1521], ["Se", "4i", 0.483, 0, 0.2217]], "relaxed_in": "r²SCAN+rVV10", "starting_structure": "a calculated one from the Alexandria database"}, "ground_state": {"method": "r²SCAN+rVV10", "program": "dft", "energy_above_hull_meV_per_atom": 0, "band_gap_eV": 0.98, "band_gap_with_spin_orbit_eV": 0.78, "magnetic_order": "antiferromagnetic"}, "notes_on_the_results": {"notes": ["HSE06 with spin–orbit coupling isn't set up here for magnets. The change that the coupling makes in r²SCAN+rVV10 would leave a gap of 2.50 eV, but what it does to this partly filled shell there needn't hold in HSE06.", "The remaining notes are on the crystal's structure and ground state.", "The ground state's band edges weren't searched for again with spin–orbit coupling, so its gap with that may be too wide."]}, "run_times": {"this_property": ["HSE06 single point with band energies, 2 runs (36 atoms, 6 k-points, bands at 6 k-points, spin-polarised): 42 to 91 min each on 32 vCPUs (Intel Xeon).", "PBEsol+U single point, with its SCF unconverged, 2 runs (36 atoms, 4 k-points, spin-polarised): 3.2 to 6.7 min each on 4 vCPUs (AMD EPYC).", "PBEsol+U single point (36 atoms, 4 k-points, spin-polarised): 6.4 min on 16 vCPUs (AMD EPYC).", "PBEsol+U search for the lowest filling of the orbitals, with its SCF unconverged (36 atoms, 4 k-points, spin-polarised, light settings): 2.5 min on 4 vCPUs (AMD EPYC).", "Together these used 73 vCPU-hours."]}}